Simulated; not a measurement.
{"material": "amorphous Ta₃₈Ga₂₆Ti₂₂Si₁₄ oxide", "nominal_atomic_percent": {"Ga": 8.5, "O": 67.32, "Si": 4.58, "Ta": 12.42, "Ti": 7.19}, "how_its_cells_were_made": "The learned potential PET-MAD-S 1.6 cooled 6 melts of about 100 atoms (starting temperature 3800 to 4400 K) at 84 to 96 K/ps, with its pressure corrected to DFT's, to 45% of their starting temperature, and then to 300 K in a few ps. VASP, in r²SCAN+rVV10 without spin, then relaxed each glass's atoms and volume at 0 K. Springs kept the hot anions from pairing. So fast a quench leaves more disorder than a real glass has, and the composition may really crystallise or unmix.", "cell": "Number 1 of 6. One cell's values scatter about the glass's.", "atoms_in_the_cell": {"Ga": 8, "O": 66, "Si": 5, "Ta": 12, "Ti": 7}, "structure": {"method": "A learned potential's quench, last relaxed in r²SCAN+rVV10 by our DFT code.", "cubic_cell_side_angstrom": 10.728, "positions_angstrom": {"Ga": [[9.46, 9.72, 5.42], [5.67, 6.24, 2.42], [1.03, 8.34, 2.63], [1.01, 0.44, 4.09], [6.33, 5.11, 8.72], [3.53, 6.3, 9.6], [0.51, 3.02, 5.66], [6.54, 7.57, 10.39]], "O": [[1.64, 6.78, 3.48], [8.84, 8.08, 4.85], [1.0, 1.23, 5.72], [6.16, 6.86, 4.1], [8.0, 3.78, 8.38], [4.21, 2.71, 5.51], [9.16, 1.48, 9.8], [3.87, 5.67, 2.75], [6.64, 0.88, 8.93], [2.18, 8.47, 1.22], [0.14, 3.99, 9.17], [0.65, 0.64, 0.81], [5.28, 10.7, 4.98], [7.02, 8.1, 7.02], [7.08, 3.26, 4.3], [3.64, 9.26, 10.26], [6.58, 4.78, 1.9], [3.91, 8.35, 3.2], [1.45, 4.74, 1.82], [8.13, 10.47, 6.42], [7.71, 6.23, 9.27], [5.22, 10.1, 7.43], [9.25, 5.02, 2.69], [5.27, 6.55, 9.31], [9.14, 2.28, 2.5], [6.71, 2.06, 6.42], [2.91, 5.8, 7.87], [4.54, 1.37, 10.52], [1.35, 9.45, 3.96], [7.3, 0.52, 3.19], [9.79, 0.14, 3.96], [7.98, 5.45, 6.02], [3.54, 3.37, 8.56], [5.2, 1.76, 2.91], [3.12, 0.42, 8.5], [10.49, 8.64, 0.14], [5.52, 4.62, 7.16], [6.15, 9.16, 9.52], [1.78, 7.16, 5.86], [1.81, 6.98, 9.76], [10.22, 7.38, 2.34], [5.61, 10.22, 1.4], [5.26, 7.51, 1.11], [6.95, 1.84, 0.89], [4.26, 8.23, 5.74], [3.72, 5.43, 5.3], [7.98, 7.77, 0.82], [0.78, 10.21, 9.32], [2.9, 10.41, 6.08], [0.09, 9.57, 6.62], [1.79, 3.68, 6.84], [5.85, 3.65, 9.85], [3.52, 3.14, 1.63], [9.95, 6.12, 0.08], [0.58, 4.4, 4.46], [3.54, 5.02, 0.17], [8.51, 3.87, 0.12], [1.45, 1.92, 3.13], [0.69, 1.56, 8.09], [3.15, 0.06, 1.84], [2.05, 8.71, 8.07], [8.75, 9.7, 9.1], [10.36, 6.33, 8.03], [9.46, 2.95, 6.01], [2.16, 2.5, 10.41], [9.01, 10.54, 1.4]], "Si": [[4.4, 9.83, 6.02], [8.86, 0.73, 2.75], [6.18, 0.87, 1.99], [3.06, 4.71, 1.72], [9.54, 7.49, 0.86]], "Ta": [[9.38, 5.16, 9.32], [5.74, 1.85, 4.78], [2.18, 1.54, 1.46], [4.67, 10.6, 9.33], [7.3, 9.85, 7.94], [1.45, 10.66, 7.34], [1.4, 6.98, 7.64], [7.51, 2.43, 9.83], [3.24, 7.08, 4.53], [7.41, 7.11, 5.48], [3.76, 4.15, 6.68], [9.92, 10.6, 10.45]], "Ti": [[4.11, 9.06, 1.58], [8.12, 3.84, 2.03], [4.09, 3.12, 10.34], [0.3, 5.41, 3.08], [1.73, 8.79, 10.15], [7.82, 3.51, 6.03], [1.53, 2.97, 8.69]]}}, "density": {"method": "The volume that VASP's r²SCAN+rVV10 gave after the learned potential's quench.", "known_error": "It was 4% from the measured density (root mean square) in 45 oxide glasses and dense films.", "g_per_cm3": 5.73}, "thermal_conductivity": {"method": "Calculated by the harmonic theory of Allen and Feldman, in r²SCAN+rVV10 without spin, by our plane-wave PAW DFT code. That relaxed the cell's atoms again at its volume, to 0.003 eV/Å, and found its force constants by perturbation theory, at 500 eV and Γ. They were interpolated to 4×4×4 wavevectors, with the long-ranged forces of the Born charges. A mode's diffusivity sums its couplings to the others by the heat flux, and we gave that sum's delta function a Gaussian's standard deviation of 1.2 meV, which is four spacings of the lower half of the modes. The modes have Bose–Einstein statistics, and the structure is frozen at every temperature. Anharmonicity, the long free paths of sound waves, any electrons' heat and a film's interfaces are left out.", "known_error": "It usually reads low, and it failed its check on films. For about 55 bulk oxide glasses at room temperature, it gave a median 0.8 of the measured value, and 0.65 to 1.1 for eight in ten. About a quarter of those were measured as diffusivities, which we multiplied by our own heat capacities. For 19 oxide and nitride films the median was 0.8 too, but that range was 0.5 to 1.6, and it predicted the changes between one laboratory's films no better than assuming none. In–Zn and In–Ga–Zn oxides read 0.45 to 0.75, and no oxide of Hf or Zr could be checked. Other temperatures are nearly unchecked, and the cold values can be much lower still, as Si₃N₄'s was at 100 K.", "at_300_k_w_per_m_k": 0.739, "along_x_y_and_z_at_300_k_w_per_m_k": [0.783, 0.704, 0.729], "by_temperature_w_per_m_k": {"100 K": 0.377, "150 K": 0.512, "200 K": 0.609, "250 K": 0.683, "300 K": 0.739, "400 K": 0.815, "500 K": 0.86, "600 K": 0.889}}, "dielectric_response": {"method": "Perturbation theory in r²SCAN+rVV10 by our DFT code, on a shifted 2×2×2 mesh, with the ions' part from the harmonic modes at Γ. One soft mode can dominate that part in a cell.", "known_error": "These weren't themselves checked against measurements. In 356 oxide cells both constants were a median 2% above those of a method in VASP, whose static constant erred by about 25% against measured oxides. That one was 1.6 to 1.8 times too high for five of nine films with much La or Zr, and only 0.4 to 0.6 of the four highest measured constants, those of Nb₂O₅, SrTa₂O₆, LaLuO₃ and a bismuth borate.", "electronic_dielectric_constant": 4.08, "static_dielectric_constant": 17.2, "mean_born_charges_e": {"Ga": 3.24, "O": -2.3, "Si": 3.81, "Ta": 6.11, "Ti": 4.79}}, "run_times": ["r²SCAN+rVV10 relaxation, perturbation theory with a field and Allen–Feldman sums in our DFT code (98 atoms): 535 s on 16 vCPUs (AMD EPYC)."]}